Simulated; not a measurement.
{"formula": "SrLaPt2As2", "space_group": "P-3m1", "property": "phonon-limited electrical resistivity", "method": {"name": "Harmonic phonons and their coupling to the electrons by linear response in r²SCAN, without spin–orbit coupling, and then the Boltzmann equation, whose result our own script scales to the converged plasma energy", "program": "dft", "known_error": "In our tests it gave 0.35 to 1.6 times the measured resistivities of 37 compounds, and typically 0.85 times."}, "notes": ["The mesh of phonons stands for a supercell 11 Å wide. The electrons' smearing of 0.4 eV, with which the phonons were calculated, can hide a weak charge-density wave. For the sums over the Fermi surface, the phonons and their coupling were interpolated onto a much denser mesh.", "The resistivity that is given without an axis is the inverse of the conductivity's mean over directions, the mean free path is a mean too, and the plasma energy a root mean square.", "Spin–orbit coupling is left out, which may matter with Pt.", "In our tests on 20 superconductors, λ in r²SCAN was typically 1.5 times the value inferred from experiment."], "caution": "Some of these results are doubtful; see the notes after them.", "values": {"resistivity_300K_microohm_cm": 25, "resistivity_by_axis_300K_microohm_cm": {"a": 17, "c": 1000}, "resistivity_rise_300K_percent_per_K": 0.35, "resistivity_77K_microohm_cm": 4.7, "resistivity_of_8nm_wire_along_best_of_three_axes_300K_microohm_cm": 30, "current_weighted_mean_free_path_300K_nm": 13, "drude_lifetime_300K_fs": 15, "electronic_thermal_conductivity_by_wiedemann_franz_300K_W_per_m_K": 30, "plasma_energy_eV": 3.6, "plasma_energy_by_axis_eV": {"a": 4.4, "c": 0.56}, "root_mean_square_fermi_speed_1e6_m_per_s": 0.76, "states_of_both_spins_at_fermi_level_per_eV_per_atom": 0.2, "electron_phonon_coupling_lambda": 0.3, "transport_electron_phonon_coupling": 0.28, "phonon_energy_below_which_half_of_the_transport_coupling_lies_meV": 10, "phonon_energy_below_which_half_of_the_resistivity_at_77K_lies_meV": 8.0}, "structure": {"cell": {"a": 4.32, "c": 8.593}, "sites": [["Sr", "1a", 0, 0, 0], ["La", "1b", 0, 0, 0.5], ["Pt", "2d", "1/3", "2/3", 0.2592], ["As", "2d", "1/3", "2/3", 0.7429]], "relaxed_in": "r²SCAN", "starting_structure": "a calculated one from the Alexandria database"}, "ground_state": {"method": "r²SCAN", "program": "dft", "energy_above_hull_meV_per_atom": 0, "magnetic_order": "none"}, "notes_on_the_results": {"notes": ["In μΩ cm, the resistivity is 1207 times the transport coupling, λ_tr, over the square of the plasma energy in eV, times 0.97 for how fully 300 K excites the phonons, and times 0.99 for the rest: the current favours the states that scatter least, and the bands change within kT of the Fermi level. The rise with temperature and the value at 77 K are by Ziman's formula, which at 77 K lay 10 to 80% above the full Boltzmann equation in our tests.", "The wire is a square one along a, the best of three directions at right angles, whose walls scatter every electron diffusely. Wires in other directions may differ: in our two tests on cubic metals, they gave up to 7% more in NiAl, and about twice as much in ReO₃.", "The mean free path isn't scaled to the converged plasma energy, and its convergence with the mesh for the Fermi surface wasn't checked. With an eighth of the points on the mesh for the Fermi surface, the resistivity comes out 1% lower, and the wire's differs by 1%. The full mesh's density of states is within 3% of the converged one. The phonons' own mesh wasn't refined. The phonons were calculated directly at none of the wavevectors that would double the primitive cell, so an instability there could be missed."]}, "run_times": {"this_property": ["r²SCAN single point, 2 runs (6 atoms): 9 s (81 k-points) and 11 s (882 k-points) on 4 vCPUs.", "r²SCAN relaxation (6 atoms, 375 k-points, 2 steps): 20 s on 4 vCPUs (Intel Xeon).", "r²SCAN DFPT electron–phonon coupling with its ground state, Boltzmann resistivity and Eliashberg equations (6 atoms, 243 k-points, 9-point q-mesh, 4,608-point fine k- and q-mesh): 20 min on 60 vCPUs (Intel Xeon).", "Together these used 20 vCPU-hours."]}}